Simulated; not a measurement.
{"formula": "V5FeRu4", "space_group": "P4/mmm", "property": "plasma frequency and Fermi velocity", "method": {"name": "r²SCAN", "program": "The DFT code and BoltzTraP2 26.3.1", "known_error": "In our tests on 28 metals, its plasma frequencies missed the measured ones by 13% in the median and were mostly too high, most of all in the magnets Fe and FeSn, at 1.7 and 2.6 times the measured."}, "notes": ["BoltzTraP2 interpolated the bands from 2530 irreducible k-points. The sums over the Fermi surface are at 300 K, without spin–orbit coupling. The plasma frequency is Drude's, unscreened. All electrons are taken to have one mean free path λ, which isn't calculated. Correlations that make electrons heavier are left out.", "These are the figures of the magnetic order that is given, and can change much with that order.", "The remaining notes are on the crystal's structure and ground state.", "r²SCAN puts the magnetic metals Cr, Fe and Co too low in energy beside many of their compounds, so one that has been made can seem unstable, most of all where that element is among its competing phases.", "r²SCAN can give a metal moments that are too large, or that the real one lacks, and can choose the wrong order."], "structure": {"cell": {"a": 2.98, "c": 14.867}, "sites": [["V", "1a", 0, 0, 0], ["V", "2g", 0, 0, 0.2028], ["V", "2g", 0, 0, 0.4056], ["Fe", "1d", 0.5, 0.5, 0.5], ["Ru", "2h", 0.5, 0.5, 0.1011], ["Ru", "2h", 0.5, 0.5, 0.305]], "relaxed_in": "r²SCAN", "starting_structure": "a calculated one from the Alexandria database"}, "values": {"plasma_frequency_eV": 4.74, "rms_fermi_velocity_1e5_m_per_s": 3.27, "resistivity_times_mean_free_path_1e-16_ohm_m2": 7.92, "lowest_plasma_frequency_eV": 4.09, "highest_plasma_frequency_eV": 5.04, "resistivity_times_mean_free_path_along_best_axis_1e-16_ohm_m2": 6.99, "resistivity_times_mean_free_path_along_worst_axis_1e-16_ohm_m2": 10.8, "spin_polarisation_of_current_percent": 36}, "ground_state": {"method": "r²SCAN", "program": "dft", "energy_above_hull_meV_per_atom": 55, "magnetic_order": "ferrimagnetic"}, "notes_on_the_results": {"notes": ["The plasma frequency is 5.04 eV in the ab plane and 4.09 along c, with a root mean square of 4.74.", "The resistivity times λ is 6.99 × 10⁻¹⁶ Ω m² in the ab plane and 10.8 along c, with a harmonic mean of 7.92.", "The mean plasma frequency is 3.92 eV for the majority spin and 2.68 eV for the minority spin, which add in squares. In these sums the two spins have 0.71 and 0.35 states per eV and atom, with root-mean-square velocities of 3.29 and 3.23 × 10⁵ m/s. With one relaxation time, the current's spin polarisation is 36%, in favour of the majority spin."]}, "run_times": {"this_property": ["r²SCAN single point with band energies, 15 runs (10 atoms, 676 k-points, spin-polarised): from 11 s (bands at 77 k-points) to 40 s (bands at 320 k-points) on 16 vCPUs (AMD EPYC), summing to 6.8 min.", "BoltzTraP2, band interpolation and Boltzmann transport, 5 runs (10 atoms): from 7 s (24 bands, 77 irreducible k-points) to 63 s (25 bands, 2,530 irreducible k-points) on 4 vCPUs (AMD EPYC), summing to 1.7 min.", "Together these used 1.9 vCPU-hours."]}}